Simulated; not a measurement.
{"material": "amorphous SiO₂/largely crystalline HfO₂ with an oxide layer of 50% Al and 50% Tc", "family": "dipole layers between amorphous silica and largely crystalline hafnia", "design": {"dopant": "Tc", "codopant": "Al", "share": 50}, "added_cations_1e14_per_cm2": {"Al": 3.63, "Tc": 3.63}, "method": "Learned potentials made this structure. NEP89 quenched the two films, and PET-MAD relaxed them, and then, with every mass set to 25 u, melted the middle of the stack at 5000 K, held it at 3200 K for 4.5 ps, cooled it to 1400 K in 9 ps and then to 100 K, and relaxed it. r²SCAN at 500 eV (PAW, Γ point, dipole correction) then relaxed it for up to 12 steps, towards 0.12 eV/Å. Atoms tagged 0 stayed where the potentials put them, and those tagged 2 moved as one body. The undoped stacks' and crystalline oxides' values were calculated beforehand in the DFT code, with the same PAW files. A threshold shift is the vacuum step of a blank, which is the same stack with a layer of HfO₂, less this stack's. In trials with Tc alone, no chain of bonds joined the silica to the hafnia in 8 of 11 cells. The shift of such a cell is that of two separate faces with the oxide between them, and not of a bonded gate stack.", "check_against_measurements": "This method missed its check: for six elements, differences between mean shifts were 0.32 V off, where 0.25 was allowed and predicting no change gives 0.44. That supports a large change's direction, and not its size. The other quantities are unchecked. Measured with Al alone, in other stacks: +40 mV for each 10¹⁴/cm² (Suarez-Segovia et al., IEEE Electron Device Letters), and +0.12 V for 0.56 nm of its oxide (Zheng et al., IEEE Transactions on Electron Devices, 2022). No measured shift was compared for Tc.", "limits": "There is no silicon channel, gate metal or fixed charge, and the layer was put at the interface by hand. The potentials have no explicit long-range electrostatics. PET-MAD's energies favour large dipoles more than r²SCAN's do, so it probably exaggerates differences between layers. The slab's free faces can set its gap. The melt's height is fixed by an assumed volume for each oxide, which the added thickness mostly repeats.", "note": "This is one small glass. Its step scatters from glass to glass by 0.6 to 1.2 V, depending on the layer, so only the mean of many is a prediction. A state's shares are as the DFT code divides it among the atoms, and another division would give other shares.", "zero_of_the_shifts": "The blank only adds HfO₂ to HfO₂, which should shift nothing, yet its vacuum step lies 0.26 ± 0.05 V from that of the stack with no layer, for an unknown cause. So the zero of these shifts is unsure by about that much, and those from the blank were mostly more negative than the measured ones.", "r2SCAN": {"vacuum_step_hafnia_less_silica_eV": -2.453, "slab_gap_eV": 2.443, "highest_filled_state_shares": {"O": 0.94, "Si": 0.0, "Hf": 0.04, "Tc": 0.0, "Al": 0.01}, "lowest_empty_state_shares": {"O": 0.49, "Si": 0.0, "Hf": 0.01, "Tc": 0.49, "Al": 0.01}, "threshold_shift_V": 0.959, "largest_force_left_eV_per_angstrom": 0.1, "dopants": {"Al": {"effective_coordination_number": 4.06, "oxygen_bond_angstrom": 1.785, "share_of_its_oxygens_on_Si": 0.0, "share_of_its_oxygens_on_Hf": 0.87}, "Tc": {"effective_coordination_number": 3.85, "oxygen_bond_angstrom": 1.711, "share_of_its_oxygens_on_Si": 0.0, "share_of_its_oxygens_on_Hf": 0.38}}, "Si_O_Si_bridges": 48, "oxygens_on_one_Si": 0, "O_O_bonds": 0}, "HSE06_on_that_structure": {"vacuum_step_hafnia_less_silica_eV": -2.51, "slab_gap_eV": 3.489}, "structure_from_the_learned_potentials": {"cell_angstrom": [10.5, 10.5, 31.0], "elements": "O Si Si O O Si Si O O Si O O Si O O O O O Si O O O O O O O O O Si O O Si O O O Si Si O O O Si O O O Si O O Si O O Si Si Si O Si O O O O Si O O Si Si Si O Si Si O O O O Hf Hf O Hf Hf O O O Hf Hf O O O O O O O O O O Hf O O O Hf Hf Hf O O O O O O Hf O Hf O O O O O O O O O Hf Hf Hf O O O Hf O O O Hf O O Hf Hf Hf O O Hf O O Hf O O Hf O Hf O O Tc O O O O O O O O Al O O Tc O Al O Tc Al O O O O Al O Tc O", "tags": "1000101111101001001100001010101011101111000010000101110001101010001001101211121122121222121222211212211122211212112222212111111212112122221111221111111111111111111111111111", "positions_angstrom": [[10.279, 0.081, 10.228], [2.773, 7.508, 6.344], [5.548, 6.995, 7.148], [3.584, 1.217, 8.089], [2.565, 1.414, 10.436], [3.217, 6.475, 8.854], [10.369, 5.024, 10.86], [2.865, 2.869, 12.55], [4.395, 10.086, 10.213], [4.601, 9.799, 11.826], [8.232, 2.535, 9.457], [2.497, 7.604, 7.944], [2.429, 1.366, 12.059], [8.548, 8.969, 6.186], [0.393, 4.509, 6.923], [10.308, 8.997, 12.378], [6.854, 7.806, 7.66], [10.115, 5.268, 9.286], [3.934, 1.047, 9.637], [4.44, 8.208, 12.173], [9.142, 8.653, 8.756], [6.147, 5.694, 6.387], [2.276, 0.732, 5.957], [8.913, 0.657, 7.723], [1.364, 4.464, 11.159], [10.33, 0.14, 5.579], [0.9, 0.971, 12.451], [8.212, 4.478, 7.63], [10.206, 0.022, 11.866], [4.796, 1.503, 5.807], [9.2, 4.024, 11.357], [2.027, 4.667, 6.876], [3.076, 6.819, 10.388], [8.736, 0.39, 12.385], [5.135, 2.073, 10.026], [0.05, 9.358, 9.177], [5.302, 3.68, 9.805], [3.474, 0.221, 12.583], [6.087, 10.288, 12.273], [1.921, 7.642, 12.511], [6.69, 4.342, 7.087], [7.545, 0.778, 5.463], [4.416, 7.71, 6.192], [2.776, 3.269, 6.467], [7.321, 0.624, 11.647], [5.593, 3.934, 8.229], [2.401, 5.958, 5.909], [9.656, 5.201, 7.738], [9.346, 6.672, 7.127], [7.189, 2.229, 11.849], [8.824, 0.057, 6.191], [2.891, 4.262, 11.695], [0.57, 7.801, 11.643], [0.838, 8.267, 10.096], [1.202, 10.078, 6.284], [2.55, 5.073, 8.365], [4.798, 6.534, 8.508], [10.218, 6.432, 11.641], [3.927, 4.232, 10.433], [6.364, 1.635, 6.22], [6.604, 4.315, 10.538], [6.475, 1.238, 7.802], [7.848, 3.317, 10.847], [3.366, 1.736, 6.574], [7.773, 1.135, 8.786], [0.888, 9.844, 7.875], [3.312, 7.054, 11.963], [8.456, 7.984, 7.452], [6.737, 3.186, 5.975], [3.446, 5.54, 12.568], [7.418, 0.196, 10.062], [1.851, 8.677, 5.691], [4.594, 3.145, 21.377], [4.59, 2.194, 25.111], [7.952, 1.976, 19.531], [8.073, 3.191, 21.447], [1.13, 8.616, 21.392], [2.839, 1.046, 25.535], [1.073, 4.75, 16.73], [3.286, 3.712, 17.489], [2.837, 10.112, 24.008], [6.342, 10.11, 24.006], [0.529, 2.331, 19.487], [4.589, 3.447, 23.53], [6.367, 4.187, 18.22], [6.342, 8.737, 25.476], [9.84, 8.736, 25.488], [8.1, 8.699, 23.525], [9.817, 0.257, 17.934], [2.837, 6.298, 25.537], [3.267, 6.345, 18.234], [4.59, 0.722, 23.721], [9.837, 4.856, 24.012], [8.089, 5.975, 23.717], [6.34, 1.045, 25.534], [2.801, 9.914, 21.923], [8.244, 8.614, 21.454], [4.589, 7.445, 25.108], [2.855, 6.013, 20.342], [1.081, 8.699, 23.525], [8.092, 3.449, 23.528], [9.882, 9.919, 21.852], [8.25, 4.511, 19.869], [8.148, 9.983, 19.995], [1.088, 0.726, 23.719], [2.836, 4.858, 24.015], [4.588, 5.972, 23.722], [1.042, 3.266, 21.326], [6.321, 4.575, 21.712], [6.341, 3.487, 25.483], [2.82, 2.066, 21.094], [8.091, 0.726, 23.716], [2.657, 1.197, 18.371], [9.926, 7.442, 21.604], [1.088, 3.448, 23.532], [2.835, 8.738, 25.476], [6.339, 6.297, 25.535], [8.091, 2.192, 25.11], [6.339, 4.859, 24.012], [6.355, 5.724, 19.803], [4.59, 8.697, 23.525], [6.321, 9.589, 21.77], [9.624, 6.239, 18.255], [6.309, 0.565, 20.028], [6.267, 10.028, 18.113], [9.768, 2.043, 21.592], [9.062, 3.202, 14.012], [8.091, 7.445, 25.108], [2.809, 7.402, 21.795], [9.835, 3.485, 25.486], [9.865, 0.675, 20.06], [1.59, 2.645, 17.766], [1.086, 7.446, 25.109], [2.871, 4.55, 21.891], [9.836, 6.293, 25.537], [9.84, 10.107, 24.01], [9.839, 1.042, 25.537], [1.087, 5.973, 23.721], [4.425, 8.689, 21.465], [1.682, 7.335, 16.286], [4.876, 7.022, 20.423], [9.955, 5.996, 20.148], [2.839, 3.487, 25.487], [1.088, 2.192, 25.114], [0.78, 1.785, 16.085], [1.172, 10.19, 20.036], [6.393, 8.549, 17.162], [9.301, 3.513, 17.386], [1.19, 4.745, 19.951], [4.427, 4.557, 19.856], [4.399, 10.151, 20.047], [1.218, 7.229, 19.891], [7.813, 8.624, 16.274], [5.103, 8.487, 16.089], [9.852, 4.587, 21.857], [7.969, 3.412, 18.45], [8.928, 5.602, 15.51], [6.372, 7.067, 18.116], [7.983, 4.368, 14.569], [7.232, 5.118, 13.261], [9.8, 5.132, 16.961], [6.351, 1.93, 21.641], [2.487, 5.938, 16.723], [2.799, 0.559, 20.02], [3.624, 5.701, 15.529], [6.796, 3.613, 15.52], [0.008, 9.677, 15.405], [5.083, 2.139, 19.47], [4.738, 3.5, 18.406], [8.54, 1.03, 15.563], [9.999, 0.544, 16.216], [7.755, 6.965, 20.485]]}, "structure_after_r2SCAN": {"cell_angstrom": [10.5, 10.5, 31.0], "elements": "O Si Si O O Si Si O O Si O O Si O O O O O Si O O O O O O O O O Si O O Si O O O Si Si O O O Si O O O Si O O Si O O Si Si Si O Si O O O O Si O O Si Si Si O Si Si O O O O Hf Hf O Hf Hf O O O Hf Hf O O O O O O O O O O Hf O O O Hf Hf Hf O O O O O O Hf O Hf O O O O O O O O O Hf Hf Hf O O O Hf O O O Hf O O Hf Hf Hf O O Hf O O Hf O O Hf O Hf O O Tc O O O O O O O O Al O O Tc O Al O Tc Al O O O O Al O Tc O", "tags": "1000101111101001001100001010101011101111000010000101110001101010001001101211121122121222121222211212211122211212112222212111111212112122221111221111111111111111111111111111", "positions_angstrom": [[10.284, 0.083, 10.226], [2.773, 7.508, 6.344], [5.548, 6.995, 7.148], [3.584, 1.217, 8.089], [2.563, 1.434, 10.432], [3.217, 6.475, 8.854], [10.367, 5.029, 10.86], [2.858, 2.881, 12.554], [4.382, 10.094, 10.207], [4.594, 9.81, 11.816], [8.235, 2.533, 9.462], [2.497, 7.604, 7.944], [2.426, 1.382, 12.052], [8.548, 8.969, 6.186], [0.393, 4.509, 6.923], [10.32, 9.006, 12.385], [6.854, 7.806, 7.66], [10.115, 5.268, 9.286], [3.932, 1.06, 9.636], [4.431, 8.222, 12.171], [9.142, 8.653, 8.756], [6.147, 5.694, 6.387], [2.276, 0.732, 5.957], [8.913, 0.657, 7.723], [1.366, 4.482, 11.162], [10.33, 0.14, 5.579], [0.899, 0.98, 12.445], [8.212, 4.478, 7.63], [10.208, 0.028, 11.862], [4.796, 1.503, 5.807], [9.204, 4.025, 11.378], [2.027, 4.667, 6.876], [3.075, 6.816, 10.389], [8.735, 0.381, 12.383], [5.136, 2.079, 10.033], [0.05, 9.358, 9.177], [5.306, 3.685, 9.808], [3.471, 0.236, 12.578], [6.078, 10.299, 12.267], [1.917, 7.644, 12.501], [6.69, 4.342, 7.087], [7.545, 0.778, 5.463], [4.416, 7.71, 6.192], [2.776, 3.269, 6.467], [7.322, 0.625, 11.644], [5.593, 3.934, 8.229], [2.401, 5.958, 5.909], [9.656, 5.201, 7.738], [9.346, 6.672, 7.127], [7.204, 2.231, 11.86], [8.824, 0.057, 6.191], [2.891, 4.276, 11.699], [0.564, 7.805, 11.638], [0.839, 8.267, 10.096], [1.202, 10.078, 6.284], [2.55, 5.073, 8.365], [4.798, 6.534, 8.508], [10.21, 6.437, 11.643], [3.935, 4.244, 10.444], [6.364, 1.635, 6.22], [6.611, 4.31, 10.549], [6.475, 1.238, 7.802], [7.858, 3.315, 10.851], [3.366, 1.736, 6.574], [7.773, 1.135, 8.786], [0.888, 9.844, 7.875], [3.31, 7.061, 11.96], [8.456, 7.984, 7.452], [6.737, 3.186, 5.975], [3.445, 5.552, 12.581], [7.419, 0.199, 10.062], [1.851, 8.677, 5.691], [4.602, 3.176, 21.831], [4.588, 2.211, 25.563], [7.953, 2.003, 20.006], [8.074, 3.214, 21.896], [1.122, 8.623, 21.835], [2.837, 1.063, 25.987], [1.12, 4.645, 17.178], [3.284, 3.685, 17.978], [2.835, 10.128, 24.46], [6.34, 10.127, 24.458], [0.526, 2.344, 19.972], [4.587, 3.464, 23.981], [6.379, 4.182, 18.649], [6.34, 8.754, 25.928], [9.838, 8.753, 25.939], [8.098, 8.716, 23.976], [9.803, 0.248, 18.407], [2.835, 6.315, 25.988], [3.254, 6.318, 18.642], [4.588, 0.739, 24.172], [9.835, 4.873, 24.464], [8.087, 5.992, 24.168], [6.338, 1.062, 25.986], [2.804, 9.944, 22.362], [8.239, 8.622, 21.904], [4.587, 7.462, 25.56], [2.86, 6.034, 20.767], [1.079, 8.716, 23.976], [8.09, 3.466, 23.979], [9.87, 9.931, 22.313], [8.255, 4.528, 20.308], [8.142, 10.002, 20.461], [1.086, 0.743, 24.171], [2.834, 4.875, 24.466], [4.586, 5.989, 24.173], [1.038, 3.291, 21.781], [6.325, 4.597, 22.158], [6.339, 3.504, 25.934], [2.821, 2.092, 21.581], [8.089, 0.742, 24.168], [2.665, 1.204, 18.886], [9.921, 7.46, 22.025], [1.086, 3.464, 23.984], [2.833, 8.755, 25.928], [6.337, 6.314, 25.986], [8.089, 2.209, 25.561], [6.337, 4.876, 24.463], [6.358, 5.747, 20.221], [4.588, 8.714, 23.976], [6.323, 9.603, 22.237], [9.655, 6.194, 18.649], [6.313, 0.583, 20.508], [6.274, 10.04, 18.571], [9.76, 2.063, 22.07], [9.23, 3.108, 14.236], [8.089, 7.462, 25.559], [2.809, 7.43, 22.226], [9.833, 3.501, 25.938], [9.86, 0.694, 20.528], [1.581, 2.608, 18.236], [1.084, 7.462, 25.56], [2.878, 4.585, 22.337], [9.834, 6.31, 25.988], [9.838, 10.124, 24.461], [9.837, 1.058, 25.989], [1.085, 5.99, 24.172], [4.432, 8.699, 21.915], [1.825, 7.102, 16.478], [4.883, 7.036, 20.873], [9.959, 6.011, 20.556], [2.837, 3.504, 25.939], [1.086, 2.209, 25.566], [0.849, 1.678, 16.55], [1.162, 10.208, 20.509], [6.369, 8.58, 17.594], [9.329, 3.477, 17.848], [1.2, 4.756, 20.396], [4.436, 4.576, 20.296], [4.412, 10.173, 20.517], [1.222, 7.247, 20.332], [7.787, 8.626, 16.704], [5.076, 8.548, 16.532], [9.85, 4.615, 22.298], [7.985, 3.423, 18.898], [9.085, 5.46, 15.831], [6.339, 7.099, 18.553], [8.154, 4.258, 14.831], [7.408, 5.047, 13.546], [9.854, 5.074, 17.359], [6.354, 1.942, 22.124], [2.604, 5.767, 17.106], [2.798, 0.565, 20.537], [3.812, 5.427, 16.011], [6.978, 3.498, 15.786], [0.074, 9.534, 15.971], [5.097, 2.166, 19.955], [4.755, 3.5, 18.864], [8.643, 0.931, 15.938], [10.058, 0.45, 16.681], [7.754, 6.986, 20.907]]}, "run_times": ["melt and quench of 2 cells with the learned potential PET-MAD, 64 runs (172 atoms): 3,551 to 6,414 s each on 4 vCPUs (AMD EPYC, Intel Xeon).", "r²SCAN relaxation, 128 runs (172 atoms): 168 to 1,793 s each on 16 vCPUs (AMD EPYC, Intel Xeon).", "HSE06 single point, 2 runs (172 atoms): 1,101 to 1,253 s each on 16 vCPUs (AMD EPYC, Intel Xeon)."]}